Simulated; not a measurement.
{"series": "Responses to fields and strains: Fluorite oxides with 1 Mg on cation sites and 1 anion vacancy, in a cell of 32 formula units, as a (001) film at -2% strain", "what_changes": "the host", "about": "These values are gathered from the members' own records, and the series may have further members that aren't given here. A pair of members is compared in the methods that have both. The methods disagree on it if two put it in opposite orders, each by more than any stated margin, and it's otherwise too close to tell if one is within that margin. Signs are counted likewise. A percentage is null where the mean size is within the margin. Agreement between methods doesn't show that they're right.", "quantities": [{"quantity": "the polar phase's static permittivity normal to the film", "methods_and_checks": ["DFT, for one domain at 0 K, from structures that the learned potential PET-MAD proposed. Each functional has its own relaxations. Against measurements, the static permittivity of stress-free cells in r²SCAN+rVV10 had errors of −31 to +145% (8 values) in HfO2 and its alloys and −11 to +27% (6 values) in ZrO2 and its alloys."], "members": [{"member": "Hf0.5Zr0.5O2", "r²SCAN+rVV10": 24.2, "r²SCAN": 24.6, "PBEsol": 24.9, "LDA": 24.2}, {"member": "HfO2", "r²SCAN+rVV10": 21.0, "r²SCAN": 21.4, "PBEsol": 21.9, "LDA": 20.9}, {"member": "ZrO2", "r²SCAN+rVV10": 27.2, "r²SCAN": 27.6, "PBEsol": 27.9, "LDA": 27.1}], "agreement": {"margin": 0.3, "all methods": {"on_each_member's_sign": {"agree": 3, "disagree": 0}, "on_each_pair's_order": {"agree": 3, "disagree": 0}}, "r²SCAN against r²SCAN+rVV10": {"on_each_member's_sign": {"agree": 3, "disagree": 0}, "on_each_pair's_order": {"agree": 3, "disagree": 0}, "mean_difference": 0.4, "mean_absolute_difference_as_percent_of_the_mean_size": 1.7, "mean_absolute_difference_in_changes_between_members_as_percent_of_their_mean_size": 0.0}, "PBEsol against r²SCAN+rVV10": {"on_each_member's_sign": {"agree": 3, "disagree": 0}, "on_each_pair's_order": {"agree": 3, "disagree": 0}, "mean_difference": 0.767, "mean_absolute_difference_as_percent_of_the_mean_size": 3.2, "mean_absolute_difference_in_changes_between_members_as_percent_of_their_mean_size": 3.2}, "LDA against r²SCAN+rVV10": {"on_each_member's_sign": {"agree": 3, "disagree": 0}, "on_each_pair's_order": {"agree": 3, "disagree": 0}, "mean_difference": -0.0667, "mean_absolute_difference_as_percent_of_the_mean_size": 0.3, "mean_absolute_difference_in_changes_between_members_as_percent_of_their_mean_size": 1.6}}}, {"quantity": "the polar phase's e33, in C/m²", "methods_and_checks": ["DFT, for one domain at 0 K, from structures that the learned potential PET-MAD proposed. Each functional has its own relaxations. Signs are for an axis along the polarisation, as counted from the fluorite structure. This quantity wasn't checked against measurements in HfO2 or ZrO2."], "members": [{"member": "Hf0.5Zr0.5O2", "r²SCAN+rVV10": -0.65, "r²SCAN": -0.47, "PBEsol": -0.6, "LDA": -0.81}, {"member": "HfO2", "r²SCAN+rVV10": -0.64, "r²SCAN": -0.49, "PBEsol": -0.59, "LDA": -0.76}, {"member": "ZrO2", "r²SCAN+rVV10": -0.74, "r²SCAN": -0.53, "PBEsol": -0.67, "LDA": -0.95}], "agreement": {"margin": 0.015, "all methods": {"on_each_member's_sign": {"agree": 3, "disagree": 0}, "on_each_pair's_order": {"agree": 2, "disagree": 1}}, "r²SCAN against r²SCAN+rVV10": {"on_each_member's_sign": {"agree": 3, "disagree": 0}, "on_each_pair's_order": {"agree": 2, "disagree": 0, "too_close_to_tell": 1}, "mean_difference": 0.18, "mean_absolute_difference_as_percent_of_the_mean_size": 26.6, "mean_absolute_difference_in_changes_between_members_as_percent_of_their_mean_size": 60.0}, "PBEsol against r²SCAN+rVV10": {"on_each_member's_sign": {"agree": 3, "disagree": 0}, "on_each_pair's_order": {"agree": 2, "disagree": 0, "too_close_to_tell": 1}, "mean_difference": 0.0567, "mean_absolute_difference_as_percent_of_the_mean_size": 8.4, "mean_absolute_difference_in_changes_between_members_as_percent_of_their_mean_size": 20.0}, "LDA against r²SCAN+rVV10": {"on_each_member's_sign": {"agree": 3, "disagree": 0}, "on_each_pair's_order": {"agree": 2, "disagree": 0, "too_close_to_tell": 1}, "mean_difference": -0.163, "mean_absolute_difference_as_percent_of_the_mean_size": 24.1, "mean_absolute_difference_in_changes_between_members_as_percent_of_their_mean_size": 90.0}}}, {"quantity": "the polar phase's d33 with its plane clamped, in pm/V", "methods_and_checks": ["DFT, for one domain at 0 K, from structures that the learned potential PET-MAD proposed. Each functional has its own relaxations. Signs are for an axis along the polarisation, as counted from the fluorite structure. This quantity wasn't checked against measurements in HfO2 or ZrO2."], "members": [{"member": "Hf0.5Zr0.5O2", "r²SCAN+rVV10": -1.55, "r²SCAN": -1.13, "PBEsol": -1.47, "LDA": -1.9}, {"member": "HfO2", "r²SCAN+rVV10": -1.47, "r²SCAN": -1.12, "PBEsol": -1.4, "LDA": -1.73}, {"member": "ZrO2", "r²SCAN+rVV10": -1.82, "r²SCAN": -1.3, "PBEsol": -1.71, "LDA": -2.3}], "agreement": {"margin": 0.05, "all methods": {"on_each_member's_sign": {"agree": 3, "disagree": 0}, "on_each_pair's_order": {"agree": 2, "disagree": 0, "too_close_to_tell": 1}}, "r²SCAN against r²SCAN+rVV10": {"on_each_member's_sign": {"agree": 3, "disagree": 0}, "on_each_pair's_order": {"agree": 2, "disagree": 0, "too_close_to_tell": 1}, "mean_difference": 0.43, "mean_absolute_difference_as_percent_of_the_mean_size": 26.7, "mean_absolute_difference_in_changes_between_members_as_percent_of_their_mean_size": 48.6}, "PBEsol against r²SCAN+rVV10": {"on_each_member's_sign": {"agree": 3, "disagree": 0}, "on_each_pair's_order": {"agree": 3, "disagree": 0}, "mean_difference": 0.0867, "mean_absolute_difference_as_percent_of_the_mean_size": 5.4, "mean_absolute_difference_in_changes_between_members_as_percent_of_their_mean_size": 11.4}, "LDA against r²SCAN+rVV10": {"on_each_member's_sign": {"agree": 3, "disagree": 0}, "on_each_pair's_order": {"agree": 3, "disagree": 0}, "mean_difference": -0.363, "mean_absolute_difference_as_percent_of_the_mean_size": 22.5, "mean_absolute_difference_in_changes_between_members_as_percent_of_their_mean_size": 62.9}}}, {"quantity": "the tetragonal phase's static permittivity normal to the film, with its fourfold axis along the film's normal", "methods_and_checks": ["DFT, for one domain at 0 K, from structures that the learned potential PET-MAD proposed. Each functional has its own relaxations. Against measurements, the static permittivity of stress-free cells in r²SCAN+rVV10 had errors of −31 to +145% (8 values) in HfO2 and its alloys and −11 to +27% (6 values) in ZrO2 and its alloys."], "members": [{"member": "Hf0.5Zr0.5O2", "note": "In r²SCAN the tetragonal cell has distorted with the cell's own period, and only 55% of the Hf and Zr that could have eight bonds keep them. That can halve its permittivity. The other methods are in a less distorted form.", "r²SCAN+rVV10": 18.5, "r²SCAN": 19.7, "PBEsol": 19.7, "LDA": 19.8}, {"member": "HfO2", "note": "In r²SCAN and PBEsol the tetragonal cell has distorted with the cell's own period, and only 29 to 74% of the Hf and Zr that could have eight bonds keep them. That can halve its permittivity. In r²SCAN+rVV10 the tetragonal cell would deform if it were wholly free, so its permittivity is only that of a held cell. The other methods weren't tested for that.", "r²SCAN+rVV10": 18.2, "r²SCAN": 17.8, "PBEsol": 19.6, "LDA": 19.0}], "agreement": {"margin": 0.2, "all methods": {"on_each_member's_sign": {"agree": 2, "disagree": 0}, "on_each_pair's_order": {"agree": 0, "disagree": 0, "too_close_to_tell": 1}}, "r²SCAN against r²SCAN+rVV10": {"on_each_member's_sign": {"agree": 2, "disagree": 0}, "on_each_pair's_order": {"agree": 1, "disagree": 0}, "mean_difference": 0.4, "mean_absolute_difference_as_percent_of_the_mean_size": 4.4, "mean_absolute_difference_in_changes_between_members_as_percent_of_their_mean_size": 533.3}, "PBEsol against r²SCAN+rVV10": {"on_each_member's_sign": {"agree": 2, "disagree": 0}, "on_each_pair's_order": {"agree": 0, "disagree": 0, "too_close_to_tell": 1}, "mean_difference": 1.3, "mean_absolute_difference_as_percent_of_the_mean_size": 7.1, "mean_absolute_difference_in_changes_between_members_as_percent_of_their_mean_size": 66.7}, "LDA against r²SCAN+rVV10": {"on_each_member's_sign": {"agree": 2, "disagree": 0}, "on_each_pair's_order": {"agree": 1, "disagree": 0}, "mean_difference": 1.05, "mean_absolute_difference_as_percent_of_the_mean_size": 5.7, "mean_absolute_difference_in_changes_between_members_as_percent_of_their_mean_size": 166.7}}}, {"quantity": "the monoclinic phase's static permittivity normal to the film, with its long axis (when stress-free) along the film's normal and its twofold axis in the film's plane", "methods_and_checks": ["DFT, for one domain at 0 K, from structures that the learned potential PET-MAD proposed. Each functional has its own relaxations. Against measurements, the static permittivity of stress-free cells in r²SCAN+rVV10 had errors of −31 to +145% (8 values) in HfO2 and its alloys and −11 to +27% (6 values) in ZrO2 and its alloys."], "members": [{"member": "Hf0.5Zr0.5O2", "r²SCAN+rVV10": 15.0, "r²SCAN": 15.3, "PBEsol": 15.6, "LDA": 14.8}, {"member": "HfO2", "r²SCAN+rVV10": 14.2, "r²SCAN": 14.5, "PBEsol": 14.8, "LDA": 14.2}, {"member": "ZrO2", "r²SCAN+rVV10": 15.8, "r²SCAN": 16.1, "PBEsol": 16.4, "LDA": 15.6}], "agreement": {"margin": 0.2, "all methods": {"on_each_member's_sign": {"agree": 3, "disagree": 0}, "on_each_pair's_order": {"agree": 3, "disagree": 0}}, "r²SCAN against r²SCAN+rVV10": {"on_each_member's_sign": {"agree": 3, "disagree": 0}, "on_each_pair's_order": {"agree": 3, "disagree": 0}, "mean_difference": 0.3, "mean_absolute_difference_as_percent_of_the_mean_size": 2.0, "mean_absolute_difference_in_changes_between_members_as_percent_of_their_mean_size": 0.0}, "PBEsol against r²SCAN+rVV10": {"on_each_member's_sign": {"agree": 3, "disagree": 0}, "on_each_pair's_order": {"agree": 3, "disagree": 0}, "mean_difference": 0.6, "mean_absolute_difference_as_percent_of_the_mean_size": 4.0, "mean_absolute_difference_in_changes_between_members_as_percent_of_their_mean_size": 0.0}, "LDA against r²SCAN+rVV10": {"on_each_member's_sign": {"agree": 3, "disagree": 0}, "on_each_pair's_order": {"agree": 3, "disagree": 0}, "mean_difference": -0.133, "mean_absolute_difference_as_percent_of_the_mean_size": 0.9, "mean_absolute_difference_in_changes_between_members_as_percent_of_their_mean_size": 12.5}}}]}